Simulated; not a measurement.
{"formula": "Co3Ir", "space_group": "Imm2", "property": "electric field gradients and quadrupole couplings", "method": {"name": "r²SCAN", "program": "dft", "known_error": "These runs use the DFT code's usual PAW data, as the ground state did."}, "notes": ["The gradients are for atoms at rest. Vzz is the tensor's principal value of largest size. A coupling is the size of eQVzz/h, for the isotope's tabulated quadrupole moment Q (Stone, IAEA, INDC(NDS)-0833, 2021). A site's number counts its element's sites in the structure's order.", "Spin–orbit coupling is left out, which can move the gradients at and beside Ir. In our tests it moved some heavy elements' by next to nothing, and Bi's in Bi₂Se₃ by over half.", "The gradients are those of the magnetic state, whose order, uneven filling of the orbitals or slight distortion can give a site a gradient or an asymmetry that the structure's symmetry forbids. Where it makes a site's atoms differ, the largest is given. An NQR line leaves out the hyperfine field of that order, which would split it.", "The remaining notes are on the crystal's structure and ground state.", "r²SCAN puts the magnetic metals Cr, Fe and Co too low in energy beside many of their compounds, so one that has been made can seem unstable, most of all where that element is among its competing phases.", "r²SCAN can give a metal moments that are too large, or that the real one lacks, and can choose the wrong order."], "caution": "Some of these results are doubtful; see the notes after them.", "structure": {"cell": {"a": 2.616, "b": 8.205, "c": 4.392}, "sites": [["Co", "2a", 0, 0, 0], ["Co", "4d", 0, 0.2555, 0.3465], ["Ir", "2b", 0, 0.5, 0.9954]], "relaxed_in": "r²SCAN", "starting_structure": "a calculated one from the Alexandria database"}, "values": {"sites": {"Co1": {"Vzz_1e21_V_per_m2": -1.17, "asymmetry": 0.11, "isotope": "59Co", "quadrupole_coupling_size_MHz": 11.9, "highest_NQR_line_MHz": 2.54}, "Co2": {"Vzz_1e21_V_per_m2": -2.07, "asymmetry": 0.17, "isotope": "59Co", "quadrupole_coupling_size_MHz": 21.0, "highest_NQR_line_MHz": 4.48}, "Ir": {"Vzz_1e21_V_per_m2": -4.88, "asymmetry": 0.43, "Vzz_axis": "along a (towards a neighbouring Ir)", "isotope": "191Ir", "quadrupole_coupling_size_MHz": 96.2, "highest_NQR_line_MHz": 49.6}}}, "ground_state": {"method": "r²SCAN", "program": "dft", "energy_above_hull_meV_per_atom": 23, "magnetic_order": "ferromagnetic"}, "notes_on_the_results": {"notes": ["By Löwdin's projections in the DFT code, Ir's d orbitals hold 8.07 electrons, and dxy + dx²−y² − (dxz + dyz)/2 − dz² is +0.12, with z along the axis of Vzz. These counts move charge from anions to cations, so they compare only between sites with like neighbours, and to about 0.03 electron. A positive imbalance makes Vzz more positive, but uneven p orbitals, which aren't counted, often outweigh it.", "The gradient at Ir is less sure than the known error says.", "At Co1 and Co2, a coarser mesh of k-points may change the gradient by up to a quarter, or by 0.04 × 10²¹ V/m² where it is small.", "The remaining notes are on the crystal's structure and ground state.", "Another structure of this formula, one built by analogy with a form of Mn₃Ir, in space group P6_3/mmc, lies 7 meV per atom below the crystal."]}, "run_times": {"this_property": ["r²SCAN single point with electric field gradients (4 atoms, 21,952 k-points, spin-polarised): 2.0 min on 16 vCPUs (Intel Xeon).", "r²SCAN single point with electric field gradients on a coarser k-mesh as a check (4 atoms, 8,640 k-points, spin-polarised): 54 s on 16 vCPUs (Intel Xeon).", "r²SCAN single point (4 atoms, 5,184 k-points, spin-polarised): 75 s on 16 vCPUs (AMD EPYC).", "Together these used 67 vCPU-minutes."]}}